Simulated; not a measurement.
{"formula": "NaLi2TlF6", "space_group": "R3", "property": "orbital make-up of the electronic states", "method": {"name": "r²SCAN, with Löwdin's projections of the states", "program": "our DFT code", "known_error": "In our tests on 61 crystals, our DFT code and VASP agreed within 0.05 eV on a centre and 1 point on a share nine times in ten, but another choice of orbitals often changes a share by 10 to 60% of itself, and typically moves a centre by 0.1 eV, or by 0.3 for an early metal's d and 0.7 for a metal's p."}, "notes": ["Our DFT code projects the states on free atoms' orbitals, made orthogonal by Löwdin's method, and our own script averages over energy, so counts and shares are approximate.", "A shell's centre is the mean energy of the middle 80% of its filled states, over all its element's atoms, and its marks are the means around their 10% and 90% points. Its count includes its share of the bonds, so a formally empty shell has one too.", "What a shell has below the lowest energy that is counted, as in the 2s bands of N, O and F, is left out, so its count can be short.", "Energies are from the valence-band top, and states are counted down to −12 eV, or −17 for Tl 6s. A shell may have gaps between its marks, so its centre is a mean and needn't be a level. Weight in a distant band can pull a mark far out, and the centre too.", "The shares of the highest filled and the lowest empty state are means over any states that are degenerate with them. Those within 0.3 eV can differ, since a flatter band nearby can outweigh that state.", "The rest of the states lies in shells that aren't named, such as most elements' outer s, or in no orbital, as between the atoms. Most metals' empty p shells aren't projected on, so their neighbours' counts and shares take in part of that weight.", "These states are calculated without spin–orbit coupling, which would split Tl 6p.", "The remaining notes are on the crystal's structure and ground state.", "The gap of a halide in r²SCAN is typically 25 to 35% too narrow, by our tests."], "structure": {"cell": {"a": 5.356, "c": 14.129}, "sites": [["Na", "3a", 0, 0, 0], ["Li", "3a", 0, 0, 0.2195], ["Li", "3a", 0, 0, 0.7149], ["Tl", "3a", 0, 0, 0.5049], ["F", "9b", 0.0436, 0.3407, 0.7824], ["F", "9b", 0.0661, 0.7196, 0.2803]], "relaxed_in": "r²SCAN", "starting_structure": "a calculated one from the Alexandria database"}, "values": {"filled_shells": {"Tl 6s": {"electrons_per_atom": 0.6, "centre_eV": -4.31, "lower_mark_eV": -4.4, "upper_mark_eV": -4.1}, "Tl 6p": {"electrons_per_atom": 0.5, "centre_eV": -2.21, "lower_mark_eV": -2.6, "upper_mark_eV": -1.4}, "F 2p": {"electrons_per_atom": 5.7, "centre_eV": -1.18, "lower_mark_eV": -2.8, "upper_mark_eV": -0.3}}, "shares_within_0.3_eV_of_the_valence_band_top_percent": {"F 2p": 93, "the rest": 7}, "shares_within_0.3_eV_of_the_conduction_band_bottom_percent": {"Tl 6s": 41, "F 2p": 27, "Tl 6p": 3, "the rest": 28}, "shares_of_the_highest_filled_state_percent": {"F 2p": 93, "the rest": 7}, "shares_of_the_lowest_empty_state_percent": {"Tl 6s": 39, "F 2p": 25, "Tl 6p": 3, "the rest": 33}}, "ground_state": {"method": "r²SCAN", "program": "our DFT code", "energy_above_hull_meV_per_atom": 29, "magnetic_order": "none"}, "run_times": {"this_property": ["Our DFT code, r²SCAN single point with density of states (10 atoms, 6×6×6 k-mesh, 13×13×13 k-mesh for the density of states): 28 s on 16 vCPUs (Intel Xeon)."]}}